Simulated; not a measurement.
{"material": "amorphous SiO₂/largely crystalline HfO₂ with an oxide layer of 75% Ga and 25% Mo", "family": "dipole layers between amorphous silica and largely crystalline hafnia", "design": {"dopant": "Mo", "codopant": "Ga", "share": 75}, "added_cations_1e14_per_cm2": {"Ga": 5.44, "Mo": 1.81}, "method": "Learned potentials made this structure. NEP89 quenched the two films, and PET-MAD relaxed them, and then, with every mass set to 25 u, melted the middle of the stack at 5000 K, held it at 3200 K for 4.5 ps, cooled it to 1400 K in 9 ps and then to 100 K, and relaxed it. r²SCAN at 500 eV (PAW, Γ point, dipole correction) then relaxed it for up to 12 steps, towards 0.12 eV/Å. Atoms tagged 0 stayed where the potentials put them, and those tagged 2 moved as one body. The undoped stacks' and crystalline oxides' values were calculated beforehand in the DFT code, with the same PAW files. A threshold shift is the vacuum step of a blank, which is the same stack with a layer of HfO₂, less this stack's.", "check_against_measurements": "This method missed its check: for six elements, differences between mean shifts were 0.32 V off, where 0.25 was allowed and predicting no change gives 0.44. That supports a large change's direction, and not its size. The other quantities are unchecked. No measured shift was compared for Ga. No measured shift was compared for Mo.", "limits": "There is no silicon channel, gate metal or fixed charge, and the layer was put at the interface by hand. The potentials have no explicit long-range electrostatics. PET-MAD's energies favour large dipoles more than r²SCAN's do, so it probably exaggerates differences between layers. The slab's free faces can set its gap. The melt's height is fixed by an assumed volume for each oxide, which the added thickness mostly repeats.", "note": "This is one small glass. Its step scatters from glass to glass by 0.6 to 1.2 V, depending on the layer, so only the mean of many is a prediction. A state's shares are as the DFT code divides it among the atoms, and another division would give other shares.", "zero_of_the_shifts": "The blank only adds HfO₂ to HfO₂, which should shift nothing, yet its vacuum step lies 0.26 ± 0.05 V from that of the stack with no layer, for an unknown cause. So the zero of these shifts is unsure by about that much, and those from the blank were mostly more negative than the measured ones.", "threshold_shift_of_all_cells_V": {"mean": 0.204, "standard_error": 0.068, "cells": 126, "mean_from_the_stack_with_no_layer": 0.467}, "r2SCAN": {"vacuum_step_hafnia_less_silica_eV": -0.324, "slab_gap_eV": 1.154, "highest_filled_state_shares": {"O": 0.96, "Si": 0.0, "Hf": 0.04, "Ga": 0.0, "Mo": 0.0}, "lowest_empty_state_shares": {"O": 0.37, "Si": 0.03, "Hf": 0.0, "Ga": 0.01, "Mo": 0.6}, "threshold_shift_V": -0.778, "largest_force_left_eV_per_angstrom": 0.102, "dopants": {"Ga": {"effective_coordination_number": 4.15, "oxygen_bond_angstrom": 1.889, "share_of_its_oxygens_on_Si": 0.7, "share_of_its_oxygens_on_Hf": 0.3}, "Mo": {"effective_coordination_number": 3.95, "oxygen_bond_angstrom": 1.785, "share_of_its_oxygens_on_Si": 0.5, "share_of_its_oxygens_on_Hf": 0.38}}, "Si_O_Si_bridges": 37, "oxygens_on_one_Si": 22, "O_O_bonds": 0}, "structure_from_the_learned_potentials": {"cell_angstrom": [10.5, 10.5, 29.0], "elements": "O Si O Si O O Si Si O Si O Si O O O O Si O O O O Si Si O O O Si O O O O O Si O O O O Si O O O O Si O O Si Si Si O O O Si O O Si O O O O O O Si Si O O O O O Si Si Si Si O O O O O Hf O Hf O Hf O O O O Hf O O O Hf O O O Hf Hf O O O O O Hf O O O Hf O O O O O Hf Hf Hf Hf Hf Hf O O Hf O O O O Hf Hf O Hf O O Hf O Hf O O O O Hf Hf Hf O O O O O Ga O O O O O Ga O O Ga O O O O O Mo Ga Ga O O Mo Ga", "tags": "11000111100000111010100001100110101010001001010000001100100111111111110012121112111122121221121111122122122212211212212221221212222211112212121111111111111111111111111", "positions_angstrom": [[8.358, 7.578, 15.024], [6.692, 2.49, 11.322], [5.775, 4.204, 5.548], [0.482, 7.724, 6.191], [7.397, 4.171, 7.558], [2.952, 3.633, 9.918], [3.382, 0.144, 15.012], [4.274, 7.792, 11.665], [8.163, 1.982, 11.908], [7.151, 4.893, 6.111], [1.87, 5.605, 8.426], [2.647, 4.184, 8.437], [4.549, 8.046, 6.449], [10.038, 4.964, 7.422], [6.83, 2.668, 9.703], [5.509, 7.0, 10.991], [6.478, 6.553, 9.766], [0.224, 9.252, 5.647], [7.702, 7.603, 9.554], [6.677, 8.81, 7.562], [4.813, 0.332, 14.226], [1.114, 0.074, 6.099], [10.056, 5.0, 5.791], [2.691, 8.866, 8.352], [0.391, 0.531, 7.467], [2.052, 5.828, 14.568], [3.188, 5.653, 13.454], [0.072, 7.45, 7.766], [1.223, 1.496, 5.318], [10.092, 5.929, 9.911], [3.264, 2.302, 12.243], [8.544, 4.627, 5.287], [2.273, 9.017, 9.888], [0.797, 4.043, 5.311], [3.251, 9.294, 15.902], [3.434, 2.932, 5.602], [6.93, 10.018, 10.037], [5.918, 7.465, 7.08], [4.088, 4.281, 7.701], [10.306, 6.548, 5.309], [6.992, 5.307, 14.54], [8.363, 1.619, 7.652], [0.286, 5.98, 8.447], [7.427, 5.352, 10.303], [2.669, 10.062, 6.152], [7.079, 6.643, 15.515], [9.507, 0.617, 8.275], [7.537, 9.067, 8.907], [5.611, 6.534, 8.372], [2.092, 7.518, 6.139], [8.942, 9.605, 8.38], [4.738, 3.371, 6.505], [2.616, 0.026, 10.619], [9.918, 1.231, 9.729], [7.131, 2.637, 8.042], [1.788, 3.089, 7.564], [8.692, 7.019, 12.042], [5.706, 2.26, 7.275], [6.842, 6.506, 6.143], [6.286, 3.717, 12.352], [0.194, 0.794, 12.401], [2.491, 3.444, 11.45], [5.941, 4.227, 13.878], [5.702, 1.229, 11.708], [3.781, 7.099, 13.015], [3.03, 7.83, 10.661], [5.936, 2.972, 14.946], [0.688, 9.049, 10.131], [0.693, 10.28, 13.62], [8.86, 5.846, 10.976], [1.808, 2.898, 5.927], [3.081, 8.616, 6.787], [2.159, 5.464, 19.888], [2.055, 8.897, 23.709], [10.034, 2.976, 13.89], [5.555, 8.895, 23.705], [6.617, 8.547, 18.842], [0.279, 6.492, 19.626], [3.703, 9.617, 18.379], [3.806, 2.498, 23.271], [8.977, 1.678, 18.408], [3.869, 0.732, 19.611], [3.481, 2.391, 18.691], [6.143, 9.826, 16.574], [3.808, 3.967, 21.88], [7.308, 3.966, 21.889], [2.033, 2.526, 17.286], [2.064, 6.454, 23.654], [9.005, 7.376, 19.008], [0.305, 3.97, 21.893], [7.305, 2.493, 23.276], [0.074, 8.844, 13.291], [5.722, 0.177, 20.028], [9.055, 6.453, 23.661], [3.913, 5.245, 18.837], [9.65, 3.727, 18.365], [1.988, 0.149, 20.102], [0.148, 5.42, 17.785], [0.753, 2.783, 19.148], [2.059, 3.646, 23.701], [7.309, 1.241, 21.69], [7.393, 10.414, 18.795], [3.814, 6.495, 21.695], [0.298, 1.244, 21.695], [2.629, 4.454, 17.198], [5.558, 5.084, 22.177], [0.303, 9.216, 21.896], [7.308, 6.494, 21.699], [9.221, 4.456, 11.83], [3.804, 9.215, 21.889], [9.053, 3.644, 23.709], [9.542, 1.023, 16.435], [1.836, 9.054, 17.678], [3.807, 7.746, 23.282], [1.574, 6.073, 16.451], [0.305, 7.749, 23.289], [9.055, 5.085, 22.185], [6.279, 1.61, 17.858], [5.557, 1.201, 23.641], [7.306, 7.746, 23.285], [3.804, 1.24, 21.69], [9.003, 10.296, 20.056], [7.308, 9.213, 21.891], [5.557, 6.451, 23.655], [0.156, 0.912, 19.609], [0.304, 2.497, 23.279], [0.198, 0.297, 15.031], [5.556, 10.329, 22.172], [0.308, 6.496, 21.704], [9.053, 8.896, 23.713], [2.054, 10.332, 22.178], [5.553, 3.643, 23.702], [7.027, 6.644, 19.272], [2.919, 7.144, 17.388], [2.936, 1.454, 15.852], [1.097, 8.222, 19.248], [2.054, 1.205, 23.646], [9.054, 10.333, 22.179], [4.904, 8.382, 17.14], [2.058, 5.086, 22.179], [8.785, 9.745, 17.279], [9.052, 1.202, 23.652], [5.18, 6.692, 18.26], [5.61, 5.132, 20.01], [0.095, 2.836, 16.627], [8.856, 8.236, 13.373], [9.143, 4.953, 19.937], [2.387, 10.411, 13.626], [0.898, 3.033, 11.321], [0.418, 7.834, 16.602], [0.922, 0.428, 17.701], [9.099, 7.908, 17.156], [7.779, 1.297, 15.54], [7.662, 6.518, 17.084], [6.526, 10.039, 11.776], [4.451, 4.796, 13.963], [4.757, 9.342, 11.945], [7.414, 9.624, 13.34], [7.939, 3.791, 17.124], [2.562, 4.882, 12.174], [6.423, 2.974, 16.758], [6.575, 0.0, 14.93], [3.811, 0.573, 12.106], [5.262, 4.088, 17.406], [5.639, 7.336, 15.55], [9.815, 2.803, 12.248], [0.611, 0.281, 10.671]]}, "structure_after_r2SCAN": {"cell_angstrom": [10.5, 10.5, 29.0], "elements": "O Si O Si O O Si Si O Si O Si O O O O Si O O O O Si Si O O O Si O O O O O Si O O O O Si O O O O Si O O Si Si Si O O O Si O O Si O O O O O O Si Si O O O O O Si Si Si Si O O O O O Hf O Hf O Hf O O O O Hf O O O Hf O O O Hf Hf O O O O O Hf O O O Hf O O O O O Hf Hf Hf Hf Hf Hf O O Hf O O O O Hf Hf O Hf O O Hf O Hf O O O O Hf Hf Hf O O O O O Ga O O O O O Ga O O Ga O O O O O Mo Ga Ga O O Mo Ga", "tags": "11000111100000111010100001100110101010001001010000001100100111111111110012121112111122121221121111122122122212211212212221221212222211112212121111111111111111111111111", "positions_angstrom": [[8.333, 7.266, 14.929], [6.655, 2.315, 11.263], [5.775, 4.204, 5.548], [0.482, 7.724, 6.191], [7.397, 4.171, 7.558], [2.957, 3.512, 9.859], [3.298, -0.184, 14.908], [4.26, 7.628, 11.633], [8.107, 1.768, 11.846], [7.151, 4.893, 6.111], [1.87, 5.605, 8.426], [2.647, 4.184, 8.437], [4.549, 8.046, 6.449], [10.038, 4.964, 7.422], [6.816, 2.586, 9.669], [5.49, 6.798, 10.995], [6.485, 6.5, 9.754], [0.224, 9.252, 5.647], [7.647, 7.627, 9.612], [6.677, 8.81, 7.562], [4.735, 0.033, 14.131], [1.114, 0.074, 6.099], [10.056, 5.0, 5.791], [2.691, 8.866, 8.352], [0.391, 0.531, 7.467], [1.974, 5.57, 14.401], [3.176, 5.476, 13.359], [0.072, 7.45, 7.766], [1.223, 1.496, 5.318], [10.109, 5.878, 9.904], [3.27, 2.164, 12.203], [8.544, 4.627, 5.287], [2.285, 8.918, 9.89], [0.797, 4.043, 5.311], [3.14, 8.959, 15.728], [3.434, 2.932, 5.602], [6.952, 10.052, 10.012], [5.918, 7.465, 7.08], [4.088, 4.281, 7.701], [10.306, 6.548, 5.309], [6.998, 4.991, 14.378], [8.363, 1.619, 7.652], [0.286, 5.98, 8.447], [7.454, 5.269, 10.144], [2.669, 10.062, 6.152], [7.065, 6.292, 15.376], [9.507, 0.617, 8.275], [7.537, 9.067, 8.907], [5.611, 6.534, 8.372], [2.092, 7.518, 6.139], [8.942, 9.605, 8.38], [4.738, 3.371, 6.505], [2.642, -0.076, 10.599], [9.942, 1.22, 9.724], [7.131, 2.637, 8.042], [1.788, 3.089, 7.564], [8.627, 6.738, 12.036], [5.706, 2.26, 7.275], [6.842, 6.506, 6.143], [6.228, 3.589, 12.188], [0.148, 0.598, 12.292], [2.504, 3.292, 11.39], [5.886, 3.977, 13.744], [5.664, 1.071, 11.681], [3.75, 6.948, 12.981], [3.021, 7.695, 10.616], [5.91, 2.632, 14.67], [0.697, 8.976, 10.098], [0.647, 10.021, 13.453], [8.856, 5.65, 10.914], [1.808, 2.898, 5.927], [3.081, 8.616, 6.787], [2.1, 4.891, 19.655], [2.017, 8.333, 23.441], [9.959, 2.78, 13.766], [5.517, 8.331, 23.437], [6.524, 8.029, 18.619], [0.255, 6.017, 19.397], [3.705, 9.268, 18.157], [3.768, 1.934, 23.003], [8.894, 1.278, 18.225], [3.85, 0.394, 19.357], [3.457, 2.205, 18.614], [6.068, 9.421, 16.511], [3.77, 3.403, 21.612], [7.269, 3.402, 21.622], [1.946, 2.232, 17.137], [2.026, 5.89, 23.386], [8.965, 6.929, 18.836], [0.267, 3.406, 21.625], [7.267, 1.929, 23.008], [0.026, 8.594, 13.095], [5.641, -0.316, 19.782], [9.017, 5.889, 23.393], [3.913, 4.503, 18.748], [9.563, 3.31, 18.119], [1.962, -0.288, 19.776], [0.105, 4.99, 17.558], [0.68, 2.354, 18.912], [2.021, 3.082, 23.433], [7.271, 0.677, 21.422], [7.267, 9.946, 18.541], [3.776, 5.931, 21.427], [0.26, 0.68, 21.427], [2.586, 4.098, 16.966], [5.52, 4.52, 21.91], [0.265, 8.652, 21.628], [7.27, 5.93, 21.431], [9.199, 4.201, 11.638], [3.766, 8.651, 21.621], [9.015, 3.08, 23.441], [9.464, 0.617, 16.288], [1.823, 8.698, 17.555], [3.769, 7.182, 23.014], [1.558, 5.76, 16.29], [0.267, 7.185, 23.021], [9.017, 4.521, 21.917], [6.164, 1.219, 17.677], [5.519, 0.637, 23.373], [7.268, 7.182, 23.017], [3.766, 0.676, 21.422], [8.946, 9.806, 19.772], [7.27, 8.649, 21.623], [5.519, 5.887, 23.387], [0.07, 0.468, 19.373], [0.266, 1.933, 23.011], [0.103, 0.01, 14.841], [5.518, 9.765, 21.904], [0.269, 5.932, 21.436], [9.015, 8.333, 23.445], [2.016, 9.769, 21.91], [5.515, 3.079, 23.434], [6.981, 6.118, 19.079], [2.901, 6.887, 17.091], [2.888, 1.122, 15.768], [1.132, 7.705, 19.065], [2.016, 0.641, 23.378], [9.016, 9.769, 21.911], [4.851, 7.864, 17.076], [2.02, 4.522, 21.911], [8.702, 9.328, 17.049], [9.014, 0.638, 23.384], [5.064, 6.111, 18.133], [5.661, 4.488, 19.78], [0.043, 2.428, 16.416], [8.82, 7.993, 13.309], [9.052, 4.482, 19.69], [2.328, 10.184, 13.486], [0.924, 2.842, 11.285], [0.367, 7.475, 16.451], [0.769, -0.016, 17.473], [9.071, 7.501, 17.012], [7.651, 0.924, 15.435], [7.627, 6.064, 16.92], [6.513, 9.89, 11.738], [4.42, 4.6, 13.885], [4.765, 9.172, 11.849], [7.373, 9.344, 13.268], [7.89, 3.362, 16.863], [2.592, 4.758, 12.036], [6.384, 2.525, 16.502], [6.47, -0.409, 14.876], [3.821, 0.427, 12.123], [5.21, 3.647, 17.101], [5.631, 6.991, 15.41], [9.789, 2.561, 12.129], [0.687, 0.232, 10.567]]}, "run_times": ["melt and quench of 2 cells with the learned potential PET-MAD, 64 runs (167 atoms): 2,276 to 6,122 s each on 4 vCPUs (AMD EPYC, Intel Xeon).", "r²SCAN relaxation, 128 runs (167 atoms): 87 to 890 s each on 16 vCPUs (AMD EPYC, Intel Xeon).", "HSE06 single point, 4 runs (167 atoms): 673 to 1,024 s each on 16 vCPUs (AMD EPYC, Intel Xeon)."]}